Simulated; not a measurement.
{"formula": "TaV4W", "space_group": "F-43m", "property": "Bader charges", "method": {"name": "r²SCAN, with Bader's analysis of the density", "program": "our DFT code", "known_error": "In our tests on over 100 crystals, our DFT code's and VASP's mean charges of an element differed by 0.01 e in the median, and by about 0.3 e at most, in perchlorates, where our DFT code's match a calculation with all the electrons."}, "notes": ["A Bader charge is not an oxidation state: in a salt it's usually smaller, and in an alloy it also counts how the atoms share the space.", "Our own script averages the atoms' charges, and gives any maximum of the density on a bond between two like atoms of a non-metal or metalloid to those atoms.", "Electrons between the atoms, as in an electride, count as an atom's unless the density has a maximum there.", "The values leave out spin–orbit coupling."], "structure": {"cell": {"a": 7.029}, "sites": [["Ta", "4a", 0, 0, 0], ["V", "16e", 0.625, 0.625, 0.625], ["W", "4c", 0.25, 0.25, 0.25]], "relaxed_in": "r²SCAN", "starting_structure": "a calculated one from the Open Quantum Materials Database"}, "values": {"mean_charges_e": {"Ta": 0.52, "V": 0.11, "W": -0.97}, "mean_basin_volumes_Å3": {"Ta": 16.6, "V": 12.2, "W": 21.5}}, "ground_state": {"method": "r²SCAN", "program": "our DFT code", "energy_above_hull_meV_per_atom": 0, "magnetic_order": "none"}, "run_times": {"this_property": ["Our DFT code, r²SCAN single point with Bader charges (6 atoms, 1,024 k-points): 17 s on 4 vCPUs (AMD EPYC)."]}}